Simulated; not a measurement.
{"formula": "Mg2HfZr", "space_group": "P4mm", "property": "electric field gradients and quadrupole couplings", "method": {"name": "r²SCAN", "program": "dft", "known_error": "In our tests on 74 crystals, 83 quadrupole couplings of various elements lay typically 10% from the measured ones, and within 25% four times in five, though small ones can be far off."}, "notes": ["The gradients are for atoms at rest. Vzz is the tensor's principal value of largest size. A coupling is the size of eQVzz/h, for the isotope's tabulated quadrupole moment Q (Stone, IAEA, INDC(NDS)-0833, 2021). A site's number counts its element's sites in the structure's order.", "Spin–orbit coupling is left out, which can move the gradients at and beside Hf. In our tests it moved some heavy elements' by next to nothing, and Bi's in Bi₂Se₃ by over half."], "caution": "Some of these results are doubtful; see the notes after them.", "values": {"sites": {"Mg1": {"Vzz_1e21_V_per_m2": -1.08, "asymmetry": 0.0, "Vzz_axis": "along c", "isotope": "25Mg", "quadrupole_coupling_size_MHz": 5.19, "highest_NQR_line_MHz": 1.56}, "Mg2": {"Vzz_1e21_V_per_m2": -1.06, "asymmetry": 0.0, "Vzz_axis": "along c", "isotope": "25Mg", "quadrupole_coupling_size_MHz": 5.12, "highest_NQR_line_MHz": 1.53}, "Hf": {"Vzz_1e21_V_per_m2": -1.72, "asymmetry": 0.0, "isotope": "177Hf", "quadrupole_coupling_size_MHz": 140, "highest_NQR_line_MHz": 30.0}, "Zr": {"Vzz_1e21_V_per_m2": -2.83, "asymmetry": 0.0, "isotope": "91Zr", "quadrupole_coupling_size_MHz": 12.0, "highest_NQR_line_MHz": 3.61}}}, "structure": {"cell": {"a": 3.067, "c": 9.686}, "sites": [["Mg", "1a", 0, 0, 0], ["Mg", "1b", 0.5, 0.5, 0.2504], ["Hf", "1a", 0, 0, 0.5091], ["Zr", "1b", 0.5, 0.5, 0.7361]], "relaxed_in": "r²SCAN", "starting_structure": "a calculated one from the Alexandria database"}, "ground_state": {"method": "r²SCAN", "program": "dft", "energy_above_hull_meV_per_atom": 4, "magnetic_order": "none"}, "notes_on_the_results": {"notes": ["At Hf and Zr, a coarser mesh of k-points may change the gradient by up to a quarter, or by 0.04 × 10²¹ V/m² where it is small."]}, "run_times": {"this_property": ["r²SCAN single point with electric field gradients (4 atoms, 10,816 k-points): 41 s on 16 vCPUs (Intel Xeon).", "r²SCAN single point with electric field gradients (4 atoms, 4,332 k-points): 35 s on 4 vCPUs (AMD EPYC).", "Together these used 13 vCPU-minutes."]}}